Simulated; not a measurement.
{"formula": "KLiO", "space_group": "Pnma", "property": "refractive index and optical absorption", "method": {"name": "r²SCAN by independent particles, moved to HSE06's gap, without excitons, local fields, phonons or spin–orbit coupling", "program": "dft", "known_error": "In our tests on 54 crystals with direct gaps over 1.2 eV, it missed the refractive index measured below the gap by 3% on average, while Abbe numbers were about a quarter too high, and absorption near the edge was often only half the measured."}, "notes": ["The onsets rest on HSE06's gap, which is too narrow in such oxides, and leave out excitons, which lower a real edge and so take back some of that error: little of it in MgO, and more than all of it in cubic Li₂O.", "The remaining notes are on the crystal's structure and ground state.", "The gap in r²SCAN is typically 20 to 30% too narrow, by our tests."], "values": {"refractive_index_at_long_wavelengths": 1.64, "electronic_permittivity": 2.7, "refractive_index_at_589_nm": 1.67, "refractive_index_at_589_nm_by_polarisation": {"along a": 1.66, "along b": 1.62, "along c": 1.74}, "birefringence_at_long_wavelengths": 0.106, "birefringence_at_589_nm": 0.12, "abbe_number": 29, "onset_of_direct_absorption_at_1_per_μm_eV": 4.24, "onset_above_band_gap_eV": 0.05, "onset_of_direct_absorption_at_10_per_μm_eV": 5.29, "direct_absorption_at_589_nm_per_μm": 0, "efficiency_of_an_ideal_solar_cell_0.5_μm_thick_by_direct_absorption_percent": 0.0}, "structure": {"cell": {"a": 6.255, "b": 3.433, "c": 8.334}, "sites": [["K", "4c", -0.0001, 0.25, 0.1798], ["Li", "4c", 0.3917, 0.25, 0.9972], ["O", "4c", 0.1932, 0.25, 0.5563]], "relaxed_in": "r²SCAN", "starting_structure": "a calculated one from the Open Quantum Materials Database"}, "ground_state": {"method": "r²SCAN", "program": "dft", "energy_above_hull_meV_per_atom": 11, "magnetic_order": "none"}, "notes_on_the_results": {"notes": ["Every transition is moved up by 0.89 eV, which makes the least direct gap 4.21 eV, as in HSE06. That is also its band gap, to within 0.02 eV.", "The transition across r²SCAN's least direct gap, at Γ, is allowed: its Kane energy 2|p|²/m is 1.50 eV, as a mean over polarisations (3.5 along a, 0.00 along b and 0.99 along c). That is summed over the 2 transitions within about 0.03 eV of the lowest.", "Some polarisation reaches 1 per μm at 4.21 eV, and at 4.41 eV all of them do, a spread of 0.20 eV. By axis, it is first reached at 4.21 eV along a, 4.41 eV along b and 4.28 eV along c.", "Up to 11 eV, the mean ε₂, smoothed by 0.1 eV, has peaks of 2.8 at 6.9 eV and 2.7 at 8.8 eV."]}, "run_times": {"this_property": ["HSE06 single point with band energies (12 atoms, 32 k-points, bands at 1 k-point): 8 s on 16 vCPUs (Intel Xeon).", "r²SCAN single point with independent-particle optics (12 atoms, 96 k-points, 48-point k-mesh for the optics, 74 bands, k·p interpolation between the k-points): 27 s on 4 vCPUs (Intel Xeon).", "r²SCAN single point with independent-particle optics (12 atoms, 96 k-points, 1 k-point for the optics, 20 empty bands): 8 s on 4 vCPUs (Intel Xeon).", "Together these used 4.5 vCPU-minutes."]}}